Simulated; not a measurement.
{"formula": "RaTc2P2", "space_group": "I4/mmm", "property": "optical response and colour of a metal", "method": {"name": "r²SCAN", "program": "dft", "known_error": "In our tests on 21 metals, its reflectance near 633 nm missed the measured one by 4 percentage points in the median, but by 19 to 28 in copper, TiN and AuAl₂, and in an earlier test by 38 in VN."}, "notes": ["The spectrum is that of independent particles, without local fields or spin–orbit coupling. The free electrons' damping isn't calculated, but taken as 0.1 eV. The transitions between bands are smeared by 0.1 eV, and their lifetimes, which would smooth peaks and dips, are left out.", "A reflectance is a flat surface's at normal incidence, and the colour is that of its mirror reflection in daylight. They and ε are means over polarisations. The film is free-standing and has that mean ε, and the sunlight is AM1.5G. The sphere is far smaller than the wavelength, and a value for a range is a mean over photon energy. The dip is the lowest clear local minimum from 390 to 750 nm, and its place is only rough.", "These are the figures of the magnetic order that is given, and can change much with that order. The plasma energy and colour can be far off if the moments are false.", "The lowest plasmon is taken as the first energy at which ε₁ rises through zero with an ε₂ under 2, or under 5 if that zero is sharp. The strongest peak of energy loss can lie far higher. Over 8 eV ε₁ often grazes zero, so the plasmon can be many eV wide, and another zero could have counted. Its energy hasn't been tested against measurement.", "The remaining notes are on the crystal's structure and ground state.", "Nearly all the compounds of Ra from which the hull is built are copies of like elements' compounds, so a missing competing phase is likelier than usual."], "caution": "The crystal's structure or ground state is in some doubt; see the notes after the results.", "values": {"unscreened_plasma_energy_of_free_electrons_eV": 4.01, "least_unscreened_plasma_energy_over_polarisations_eV": 2.03, "polarisation_of_plasmon_and_onset": "across c", "lowest_plasmon_eV": 16.9, "interband_onset_eV": null, "reflectance_percent": {"450 nm": 31, "550 nm": 39, "633 nm": 47, "650 nm": 48}, "permittivity_at_633_nm": {"ε1": -0.75, "ε2": 12}, "dip_in_reflectance": {"wavelength_nm": 450, "reflectance_percent": 31}, "interband_ε2": {"0.5 eV": 17, "0.75 eV": 16, "1 eV": 20, "1.25 eV": 18, "1.5 eV": 17, "2 eV": 12, "3 eV": 12, "5 eV": 5.2}, "plasmonic_quality_−ε1/ε2_at_633_nm": 0.06, "colour_CIELAB": {"L*": 69, "a*": 7, "b*": 11, "C*": 13}, "sunlight_absorbed_by_an_opaque_piece_percent": 52, "daylight_through_a_10_nm_film_percent": 44, "width_of_hyperbolic_range_eV": 0.0, "absorption_of_a_small_sphere_in_water_um2_per_um3": {"400 to 700 nm": 19, "700 to 1350 nm": 7.6}, "mean_interband_ε2_from_800_to_2500_nm": 18}, "structure": {"cell": {"a": 4.054, "c": 12.887}, "sites": [["Ra", "2a", 0, 0, 0], ["Tc", "4d", 0, 0.5, 0.25], ["P", "4e", 0, 0, 0.3438]], "relaxed_in": "r²SCAN", "starting_structure": "a guess, made by putting other elements into another crystal's structure, with its cell estimated from like compounds, by learned potentials and a fit to DFT's volumes"}, "ground_state": {"method": "r²SCAN", "program": "dft", "energy_above_hull_meV_per_atom": 24, "magnetic_order": "ferromagnetic", "kind_of_order_is_decided_in_this_method": false}, "notes_on_the_results": {"notes": ["The free electrons' plasma energy is 4.01 eV (4.7 across c and 2.0 along c). The plasmon is given for light polarised across c, where the crystal conducts best. That polarisation's ε₁ first rises through zero at 1.73 eV, but with an ε₂ of 14 that is too damped to count as a plasmon. The lowest zero that is sharp, or has little loss, is the plasmon at 16.90 eV.", "Up to 8 eV, the mean ε₂ of the transitions between bands has local peaks of 21 at 1.1 eV, 14 at 3.2 eV and 7.2 at 6.5 eV. For light polarised across c, the ε₂ of the transitions between bands is already over 1 at 0.3 eV, the lowest energy that is looked at, so no onset is given. A clear window, in which it stays under 1 just above the plasmon, is looked for only where the plasmon lies under 5 eV.", "At 633 nm, depending on the polarisation, it reflects 46% across c and 49% along c, a contrast of 2 points by the unrounded values.", "Between 0.5 and 5 eV, a small sphere of it in water absorbs with its most prominent peak at 2.28 eV, where its cross-section for each volume is 26 μm² per μm³ and ε is −1.6 + 6.1i for the polarisation that absorbs most. By 5 eV that cross-section has risen further, to 47. The sphere's plasmon needs ε₁ near −3.5 and a small ε₂.", "From 3.25 eV to 4.54 eV, ε₁ is negative for one polarisation and positive for another, and that is the widest of several such stretches. But to count as hyperbolic it has to be larger in size than ε₂ in both, and no such range is 0.05 eV wide. Within that stretch it comes nearest at 4.32 eV, where ε is −1.7 + 7.7i across c and 6.1 + 3.4i along c.", "The remaining notes are on the crystal's structure and ground state.", "The crystal lies 24 meV per atom above another structure of this formula, one built by analogy with a form of BaTc₂P₂, in space group Fddd.", "The magnetic order is undecided, since the lowest states are too close to rank with confidence. DFT often gives a metal weak moments that the real one lacks, so this one's may not be real."]}, "run_times": {"this_property": ["r²SCAN single point with independent-particle optics (5 atoms, 800 k-points, 46 empty bands, k·p interpolation between the k-points, spin-polarised): 32 min on 4 vCPUs (Intel Xeon)."]}}